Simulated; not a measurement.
{"formula": "PtGaCrO6", "space_group": "P4_2nm", "property": "surface energy and work function", "of": {"face": "(1 0 0)", "termination": "3 O, with PtGaCr at 0.87 Å beneath it as cut"}, "method": {"name": "r²SCAN on a slab", "program": "dft", "known_error": "In our r²SCAN tests on four faces of Fe and Ni, work functions were 0.25 to 1.0 eV too low, and Fe's mean surface energy matched measurement; other magnets' are untested."}, "notes": ["The slab was started in the crystal's magnetic order, and no other was tried at the face.", "The surface stress is rough: in our test on one face of a metal, it went from 0.8 to 1.9 N/m with the mesh and the thickness.", "The moments are sizes, for each element's outermost atoms, however deep those lie. Each is within a sphere whose radius is about 0.4 of its atom's shortest bond, so a change in that bond at the face changes the value by that alone.", "The cut breaks 5.0 Cr–O (1.89 Å), 5.0 Ga–O (1.95 Å) and 5.0 Pt–O (1.95 Å) bonds per nm², for the two new faces together.", "The slab is bare and stoichiometric. A learned potential (PET-OMat) chose its cut and starting positions, from which r²SCAN relaxed it. A reconstruction may have been missed, and no other thickness was tried.", "The values leave out spin–orbit coupling.", "The remaining notes are on the crystal's structure and ground state.", "Without a U, r²SCAN can turn an insulating oxide or halide with moments into a metal.", "r²SCAN can give a metal moments that are too large, or that the real one lacks, and can choose the wrong order."], "structure": {"cell": {"a": 4.47, "c": 9.033}, "sites": [["Pt", "2a", 0, 0, 0], ["Ga", "2a", 0, 0, 0.3331], ["Cr", "2a", 0, 0, 0.6648], ["O", "4c", 0.1914, 0.1914, 0.8257], ["O", "4c", 0.1909, 0.1909, 0.5034], ["O", "4c", 0.2016, 0.2016, 0.1682]], "relaxed_in": "r²SCAN", "starting_structure": "a calculated one from the Alexandria database", "slab": {"atoms": 54, "thickness_A": 13.4, "surface_cell": {"a": 4.47, "b": 9.03, "gamma": 90.0}}}, "values": {"surface_energy_J_per_m2": 1.35, "work_function_eV": 6.63, "tensile_surface_stress_averaged_over_directions_N_per_m": 1.1, "outer_atoms_move_out_from_slab_middle_A": {"O": 0.1}, "moment_within_spheres_of_topmost_atoms_μB": {"Cr": 0.08}, "their_moment_within_spheres_in_the_crystal_μB": {"Cr": 1.52}}, "ground_state": {"method": "r²SCAN", "program": "dft", "energy_above_hull_meV_per_atom": 37, "magnetic_order": "ferromagnetic"}, "notes_on_the_results": {"notes": ["The remaining notes are on the crystal's structure and ground state.", "Spin–orbit coupling takes the ground state's density of states at the Fermi level from 0.08 to 0.10 per eV per atom."]}, "run_times": {"this_property": ["The learned potential PET-OMat, first guess at the structure, which DFT may not use (18 atoms): 9 s on 4 vCPUs (AMD EPYC).", "The learned potential PET-OMat, screening and relaxations of candidate slabs, 4 runs: from 72 s (at most 96 atoms, 1 face) to 4.7 min (at most 96 atoms, 10 faces) on 16 vCPUs (AMD EPYC), summing to 11 min.", "r²SCAN relaxation in a fixed cell, 3 runs (spin-polarised, cell with vacuum): from 1.8 min (36 atoms, 81 k-points, 7 steps) to 4.6 min (54 atoms, 36 k-points, 13 steps) on 16 vCPUs (AMD EPYC), summing to 9.4 min.", "r²SCAN single point, 6 runs (spin-polarised): from 38 s (18 atoms, 1,352 k-points) to 4.3 min (54 atoms, 78 k-points, cell with vacuum) on 16 vCPUs, summing to 13 min.", "Together these used 9.0 vCPU-hours.", "These runs were for 3 cuts of its faces together."]}}